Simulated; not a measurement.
{"formula": "C11H10N2O5", "space_group": "P-1", "property": "band gap", "method": {"name": "HSE06, without phonons or spin–orbit coupling, but for the values that name the coupling", "program": "dft", "known_error": ""}, "notes": ["HSE06's band edges were sought on its k-mesh, at points where the ground state's bands lie at or near their edges, and where its own levels pointed to a narrower gap. So a place that symmetry doesn't fix is usually taken from those bands, and is only rough.", "Coordinates of k are in the reciprocal axes of the conventional cell."], "structure": {"cell": {"a": 7.165, "b": 7.386, "c": 10.657, "alpha": 88.35, "beta": 73.03, "gamma": 74.08}, "sites": [["C", "2i", 0.01, 0.133, 0.3374], ["C", "2i", 0.0078, 0.3521, 0.6501], ["C", "2i", 0.0726, 0.2032, 0.4322], ["C", "2i", 0.0724, 0.5211, 0.1346], ["C", "2i", 0.0707, 0.7036, 0.4532], ["C", "2i", 0.1966, 0.8429, 0.6402], ["C", "2i", 0.2782, 0.6746, 0.4349], ["C", "2i", 0.3424, 0.7462, 0.5288], ["C", "2i", 0.354, 0.2075, 0.0335], ["C", "2i", 0.3657, 0.4459, 0.9226], ["C", "2i", 0.4984, 0.2419, 0.9012], ["H", "2i", 0.0099, 0.6533, 0.0937], ["H", "2i", 0.0441, 0.5518, 0.8268], ["H", "2i", 0.118, 0.0565, 0.2492], ["H", "2i", 0.2326, 0.1828, 0.4195], ["H", "2i", 0.2636, 0.1132, 0.0256], ["H", "2i", 0.3891, 0.5978, 0.3472], ["H", "2i", 0.3463, 0.7733, 0.0982], ["H", "2i", 0.4233, 0.1733, 0.1128], ["H", "2i", 0.502, 0.7299, 0.5141], ["H", "2i", 0.4953, 0.1671, 0.8156], ["O", "2i", 0.1412, 0.5662, 0.2427], ["O", "2i", 0.1318, 0.006, 0.8371], ["O", "2i", 0.1871, 0.3215, 0.6401], ["O", "2i", 0.3589, 0.5899, 0.8644], ["O", "2i", 0.4411, 0.9228, 0.7096], ["N", "2i", 0.2411, 0.4078, 0.0389], ["N", "2i", 0.2612, 0.9292, 0.7362]], "relaxed_in": "r²SCAN+rVV10", "starting_structure": "a measured one from the Crystallography Open Database"}, "values": {"band_gap_eV": 3.55, "gap_type": "indirect", "valence_top_at": "zone-boundary point k = (0.5, 0, 0)", "conduction_bottom_at": "Γ", "least_direct_gap_eV": 3.61, "least_direct_gap_at": "near k = (0.15, −0.22, 0.11)", "band_gap_with_spin_orbit_eV": 3.55}, "ground_state": {"method": "r²SCAN+rVV10", "program": "dft", "energy_above_hull_meV_per_atom": 362, "band_gap_eV": 2.53, "magnetic_order": "none"}, "notes_on_the_results": {"notes": ["Spin–orbit coupling doesn't change the gap in r²SCAN on this structure, and so is taken not to change HSE06's.", "The remaining notes are on the crystal's structure and ground state.", "Its volume ends 6% smaller than in the measured structure from which it began. The calculation leaves out thermal and zero-point expansion."]}, "run_times": {"this_property": ["HSE06 single point with band energies (56 atoms, 18 k-points, bands at 8 k-points): 56 s on 32 vCPUs (Intel Xeon).", "r²SCAN single point, 2 runs (56 atoms): 4 s (18 k-points) and 17 s (90 k-points) on 16 vCPUs.", "r²SCAN single point with band energies, 3 runs (56 atoms, 18 k-points): from 17 s (bands at 53 k-points) to 31 s (bands at 91 k-points) on 16 vCPUs (Intel Xeon), summing to 65 s.", "r²SCAN+SOC single point with band energies (56 atoms, 18 k-points, with a search for the band edges over many further k-points): 18 s on 16 vCPUs (Intel Xeon).", "Together these used 58 vCPU-minutes.", "Of these, the runs added for a study of the band edges with spin–orbit coupling (methods run: r²SCAN, r²SCAN+SOC) used 28 vCPU-minutes.", "A calculation may also rest on runs that weren't added for it."]}}